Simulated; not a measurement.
{"formula": "Sn3Se3S", "space_group": "P2_1/m", "property": "plasma frequency and Fermi velocity", "method": {"name": "r²SCAN+rVV10", "program": "The DFT code and BoltzTraP2 26.3.1", "known_error": "In our tests on 28 metals, its plasma frequencies missed the measured ones by 13% in the median and were mostly too high, most of all in the magnets Fe and FeSn, at 1.7 and 2.6 times the measured."}, "notes": ["BoltzTraP2 interpolated the bands from 3200 irreducible k-points. The sums over the Fermi surface are at 300 K, without spin–orbit coupling. The plasma frequency is Drude's, unscreened. All electrons are taken to have one mean free path λ, which isn't calculated. Correlations that make electrons heavier are left out."], "caution": "Some of these results are doubtful; see the notes after them.", "structure": {"cell": {"a": 8.949, "b": 3.948, "c": 10.568, "beta": 100.88}, "sites": [["Sn", "2e", 0.0535, 0.25, 0.2684], ["Sn", "2e", 0.6278, 0.25, 0.4466], ["Sn", "2e", 0.6583, 0.25, 0.9295], ["Se", "2e", 0.1454, 0.25, 0.9958], ["Se", "2e", 0.1686, 0.25, 0.5565], ["Se", "2e", 0.5543, 0.25, 0.1566], ["S", "2e", 0.7424, 0.25, 0.7088]], "relaxed_in": "r²SCAN+rVV10", "starting_structure": "a calculated one from the Alexandria database"}, "values": {"plasma_frequency_eV": 0.39, "rms_fermi_velocity_1e5_m_per_s": 2.61, "resistivity_times_mean_free_path_1e-16_ohm_m2": 915, "lowest_plasma_frequency_eV": 0.27, "highest_plasma_frequency_eV": 0.49, "resistivity_times_mean_free_path_along_best_axis_1e-16_ohm_m2": 622, "resistivity_times_mean_free_path_along_worst_axis_1e-16_ohm_m2": null}, "ground_state": {"method": "r²SCAN+rVV10", "program": "dft", "energy_above_hull_meV_per_atom": 34, "magnetic_order": "none"}, "notes_on_the_results": {"notes": ["The plasma frequency is 0.49 eV at 10° from a, 0.38 along b and 0.27 at 10° from the normal to the ab plane, with a root mean square of 0.39. On their own k-mesh, these sums have 0.022 states per eV and atom at the Fermi level.", "The resistivity times λ is 622 × 10⁻¹⁶ Ω m² at 14° from a, 879 along b and 1900 at 14° from the normal to the ab plane, with a harmonic mean of 915. A product of over 999 isn't given as a value, since it is only rough, and the k-mesh's noise can make it far too low.", "In this method it has few carriers, whose number rests on a slight overlap of the bands, so these figures are only rough.", "The remaining notes are on the crystal's structure and ground state.", "The ground state's bands, in r²SCAN+rVV10, touch or overlap only slightly, and that functional can close a real gap."]}, "run_times": {"this_property": ["r²SCAN+rVV10 single point with band energies, 10 runs (14 atoms, 120 k-points): from 16 s (bands at 64 k-points) to 2.8 min (bands at 1,600 k-points) on 16 vCPUs (AMD EPYC), summing to 10 min.", "BoltzTraP2, band interpolation and Boltzmann transport, 4 runs (14 atoms, 3 bands): from 3 s (64 irreducible k-points) to 7 s (1,150 irreducible k-points) on 4 vCPUs (AMD EPYC), summing to 17 s.", "BoltzTraP2, band interpolation and Boltzmann transport (14 atoms, 3 bands, 3,200 irreducible k-points): 25 s on 32 vCPUs (Intel Xeon).", "Together these used 3.0 vCPU-hours."]}}